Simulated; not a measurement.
{"formula": "CdGa4Sb4S", "space_group": "R3m", "property": "spin–orbit splittings at the band edges", "method": {"name": "r²SCAN with spin–orbit coupling", "program": "dft", "known_error": "In our tests on 11 semiconductors with no atom heavier than tellurium, r²SCAN's split-off energies were typically 5% under the measured ones (in Carrier and Wei, arXiv:cond-mat/0403409), while its gaps are usually too narrow, and its spin splittings have had only one test against measurement (Sakano et al., arXiv:1205.3005)."}, "notes": ["The bands, and so the gap, were made self-consistent with spin–orbit coupling, with no atom moved.", "The remaining notes are on the crystal's structure and ground state.", "The ground state's two gaps alone don't show whether spin–orbit coupling has inverted the bands.", "With spin–orbit coupling a gap in r²SCAN+rVV10 is usually too narrow, unless the bands are inverted, so it needn't be nearer the real one than the gap without."], "caution": "Some of these results are doubtful; see the notes after them.", "structure": {"cell": {"a": 4.289, "c": 52.384}, "sites": [["Cd", "3a", 0, 0, 0], ["Ga", "3a", 0, 0, 0.1961], ["Ga", "3a", 0, 0, 0.3946], ["Ga", "3a", 0, 0, 0.5969], ["Ga", "3a", 0, 0, 0.7952], ["Sb", "3a", 0, 0, 0.1455], ["Sb", "3a", 0, 0, 0.5463], ["Sb", "3a", 0, 0, 0.7446], ["Sb", "3a", 0, 0, 0.9471], ["S", "3a", 0, 0, 0.3505]], "relaxed_in": "r²SCAN+rVV10", "starting_structure": "a calculated one, made by putting other elements into a structure from the Materials Project or the Crystallography Open Database and relaxing it with the learned potential PET-OMat"}, "values": {"r²SCAN_gap_without_the_coupling_eV": 0.43, "r²SCAN_gap_with_the_coupling_eV": 0.22, "valence_top_at": "Γ", "conduction_bottom_at": "Γ", "valence_spin_splitting_meV": 0, "valence_spin_splitting_coefficient_α_eV_Å": "under 0.05", "conduction_spin_splitting_meV": 1, "conduction_spin_splitting_coefficient_α_eV_Å": 0.29}, "ground_state": {"method": "r²SCAN+rVV10", "program": "dft", "energy_above_hull_meV_per_atom": 8, "magnetic_order": "none"}, "notes_on_the_results": {"notes": ["In so narrow a gap the coupling may have inverted the bands, which this calculation doesn't check.", "r²SCAN's gap with the coupling, 0.22 eV, is well under HSE06's with spin–orbit coupling, 0.52, which can make the spin splittings many times too large.", "Without the coupling, neither edge is a threefold level that lies clear of the other bands, so no split-off energy is given.", "Spins at the valence edge: the band's two branches lie within 1 meV of each other. Near Γ they have no splitting that is linear in k, or one with a coefficient under 0.05 eV Å.", "Spins at the conduction edge: the band's two branches lie 1.3 meV apart. Near Γ they part by 2αk, with a linear coefficient α of 0.29 eV Å across [0 0 1] and next to nothing along it. The spins circle round the point at right angles to k, in Rashba's pattern. Their component along any one axis makes up at most 50% of their squared length, with each direction of k weighted by its splitting squared. By the same measure, Rashba's pattern makes up 100%.", "The remaining notes are on the crystal's structure and ground state.", "In r²SCAN+rVV10, a gap as narrow as this crystal's is often half the real one, or less."]}, "run_times": {"this_property": ["r²SCAN single point, 2 runs (10 atoms): 8 s (49 k-points) and 19 s (169 k-points) on 4 vCPUs (AMD EPYC).", "r²SCAN single point with band energies, 2 runs (10 atoms, 100 k-points): 17 s (bands at 8 k-points) and 37 s (bands at 55 k-points) on 4 vCPUs (AMD EPYC).", "r²SCAN+SOC single point with band energies (10 atoms, 64 k-points, with a search for the band edges over many further k-points): 2.6 min on 16 vCPUs (AMD EPYC).", "Together these used 47 vCPU-minutes."]}}